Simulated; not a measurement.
{"formula": "Eu2VO4(SO4)", "space_group": "I-4m2", "property": "band gap", "method": {"name": "HSE06, without phonons or spin–orbit coupling", "program": "dft", "known_error": "We have no test on trivalent europium, whose empty 4f level may set the gap, and in our tests on three chalcogenides of divalent europium, whose gaps start from 4f levels, HSE06 was 1 to 1.5 eV narrower than the measured gap."}, "notes": ["Whether the gap is direct is judged in the zone of the magnetic cell, which is twice as large as the crystal's primitive cell and folds its bands.", "HSE06 with spin–orbit coupling isn't set up here for magnets.", "Spin–orbit coupling, which is left out, splits a partly filled f shell, and may change this gap markedly.", "The remaining notes are on the crystal's structure and ground state.", "r²SCAN can make the volume of a compound of divalent Eu 5% too small. It also binds trivalent Eu too weakly, by about 0.6 eV for each Eu atom beyond its usual error, in our test against measurement.", "r²SCAN can choose the wrong magnetic order in a metal."], "caution": "The crystal's structure or ground state is in some doubt; see the notes after the results.", "structure": {"cell": {"a": 7.283, "c": 6.338}, "sites": [["Eu", "2a", 0, 0, 0], ["Eu", "2c", 0, 0.5, 0.25], ["V", "2b", 0, 0, 0.5], ["S", "2d", 0, 0.5, 0.75], ["O", "8i", 0.1817, 0, 0.6715], ["O", "8i", 0.3374, 0, 0.1096]], "relaxed_in": "r²SCAN", "starting_structure": "a calculated one, made by putting other elements into a structure from the Materials Project or the Crystallography Open Database and relaxing it with the learned potential PET-OMat"}, "values": {"band_gap_eV": 0.27, "gap_type": "direct", "least_direct_gap_eV": 0.27, "band_gap_with_spin_orbit_eV": null}, "ground_state": {"method": "r²SCAN", "program": "dft", "energy_above_hull_meV_per_atom": 0, "band_gap_eV": 0.0, "magnetic_order": "antiferromagnetic"}, "notes_on_the_results": {"notes": ["The remaining notes are on the crystal's structure and ground state.", "Its Eu has a moment of about 6 μB, which marks it as trivalent, or nearly so. The real trivalent ion has no moment in its ground state, since its orbital moment, which is left out here, cancels its spin. r²SCAN also puts its one empty majority-spin 4f level at or just above the Fermi level, which closes any real gap or makes it far too narrow.", "The ground state's Fermi level lies less than 0.1 eV above a gap of about 0.3 eV, with 2 electrons between them for every 24 atoms, and less than 0.1 eV below a gap of about 1.4 eV, with 2 holes between them for every 24 atoms. r²SCAN puts europium's filled 4f states too high, which often closes a gap. In that functional the crystal's electrons nearly fill whole bands, so the real one may well be a semiconductor."]}, "run_times": {"this_property": ["HSE06 single point with band energies, with its SCF unconverged (24 atoms, 48 k-points, bands at 3 k-points, spin-polarised): 2.1 min on 16 vCPUs (AMD EPYC).", "HSE06 single point with band energies, with its SCF unconverged, 2 runs (24 atoms, 48 k-points, spin-polarised): 86 s (bands at 7 k-points) and 2.0 min (bands at 3 k-points) on 32 vCPUs (AMD EPYC).", "HSE06 single point with band energies, unfinished (24 atoms, 48 k-points, bands at 3 k-points, spin-polarised): 5.0 h on 16 vCPUs (AMD EPYC).", "PBEsol+U single point (24 atoms, 9 k-points, spin-polarised): 5.7 min on 4 vCPUs (Intel Xeon).", "PBEsol+U search for the lowest filling of the orbitals (24 atoms, 9 k-points, spin-polarised, light settings): 12 min on 4 vCPUs (Intel Xeon).", "PBEsol+U single point (24 atoms, 9 k-points, spin-polarised): 12 s on 4 vCPUs (Intel Xeon).", "HSE06 single point with band energies, 2 runs (24 atoms, 48 k-points, spin-polarised): 2.8 h (bands at 3 k-points) and 5.0 h (bands at 7 k-points) on 32 vCPUs.", "Together these used 333 vCPU-hours."]}}